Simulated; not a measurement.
{"material": "amorphous Ga₀.₆Hf₀.₄O₁.₇ on 4H-SiC", "family": "amorphous insulators on GaN and silicon carbide", "design": {"channel": "4H-SiC", "host": "Ga", "guest": "Hf", "share": 0.4, "nitrogen": 0}, "what": "one cell of amorphous Ga₀.₆Hf₀.₄O₁.₇", "formula": "Ga24Hf16O68", "method": "Quenched from the melt with the learned potential PET-MAD, which also gave the vibrations, and relaxed with its cell in r²SCAN (our DFT code). The gap with vibrations is from one snapshot, so its difference from the gap at rest is noisy. A gap is at Γ. It passes over one filled level for every 20 anions, and up to as many empty ones that are spread over fewer than ten atoms. The optical permittivity is from r²SCAN in VASP.", "check_against_measurements": {"summary": "Barriers for holes were compared with 18 photoemission values from three groups, mostly of simple oxides on GaN. A change of insulator within one group's values was 0.63 eV off, against 1.03 eV for predicting no change, but among the metal oxides alone it was hardly better than predicting no change. Barriers for electrons failed the same check (1.6 eV off, no better than no change), and oxynitrides, the interface's own dipole and the other properties are unchecked.", "properties": {"barrier for holes": {"bar": "missed, with an error in a change of 0.63 eV, where 0.5 was allowed and predicting no change gives 1.03", "least_change_taken_as_resolved": "0.65 eV"}}, "failed": {"barrier for electrons": "an error in a change of 1.63 eV, against a bar of 0.50 and 1.60 for predicting no change"}}, "known_limit": "Against 12 measured cases on GaN and SiC, ten of this method's conduction edges were within about 0.8 eV, as often high as low. MgO's was about 3 eV too low, and that of an oxide of Al and Ti 1.5 eV too high. So a change in the barrier for electrons between insulators was no better than predicting none.", "caveats": ["By our own rule, a cell is partly crystallised if its cations' strongest Bragg peak is over half a perfect crystal's. Glassy ones have 0.15 to 0.4 of it, and some lie between.", "The hybrid's gaps of these glasses can miss those of real films by about 2 eV either way. Silica's is 9.9 eV against a measured 8.9 (Afanas'ev and Stesmans, 2000), and MgO's barriers on GaN are 2.3 eV for holes and 0.1 for electrons, against a measured 1.2 and 2.8 (Supardan and colleagues, 2019)."], "quench_ps": 14.4, "partly_crystallised": false, "density_g_cm3": 6.848, "optical_permittivity_zz": 3.735, "gap_ev": {"r2scan": 3.495, "hse06": 4.593, "dielectric_dependent_pbe0": 5.51, "dielectric_dependent_pbe0_with_vibrations": 5.39}, "cations": {"Ga": {"anions_around": 4.708, "median_bond_angstrom": 1.913}, "Hf": {"anions_around": 6.438, "median_bond_angstrom": 2.112}}, "largest_force_left_ev_angstrom": 0.049, "structure_from_learned_potential": {"lattice_angstrom": [[11.079, 0.0, 0.0], [0.0, 11.079, 0.0], [0.0, 0.0, 11.079]], "sites_fractional": [["Hf", 0.5816, 0.4115, 0.323], ["Ga", 0.501, 0.3798, 0.6447], ["Hf", 0.8597, 0.423, 0.094], ["O", 0.6349, 0.171, 0.9503], ["Ga", 0.8631, 0.3989, 0.4589], ["O", 0.1108, 0.6461, 0.7277], ["Ga", 0.3761, 0.1983, 0.801], ["Hf", 0.1828, 0.5744, 0.1094], ["O", 0.5992, 0.2271, 0.2845], ["O", 0.7537, 0.3737, 0.2247], ["O", 0.3567, 0.5138, 0.0879], ["Hf", 0.7741, 0.8579, 0.9481], ["O", 0.5354, 0.2879, 0.7796], ["O", 0.3951, 0.612, 0.8152], ["O", 0.2079, 0.552, 0.293], ["O", 0.8694, 0.017, 0.9602], ["Hf", 0.6394, 0.0637, 0.7989], ["O", 0.5832, 0.5267, 0.9305], ["Ga", 0.814, 0.172, 0.9822], ["Hf", 0.1576, 0.7969, 0.6061], ["Ga", 0.0795, 0.4469, 0.34], ["Ga", 0.9328, 0.6989, 0.4579], ["O", 0.1222, 0.41, 0.7099], ["O", 0.2051, 0.365, 0.4454], ["Hf", 0.0698, 0.155, 0.2287], ["O", 0.1871, 0.1153, 0.3617], ["O", 0.2147, 0.2799, 0.1905], ["Ga", 0.5023, 0.5875, 0.0654], ["Ga", 0.3024, 0.2519, 0.3437], ["O", 0.9537, 0.8302, 0.8891], ["O", 0.246, 0.6636, 0.5217], ["O", 0.4009, 0.388, 0.3138], ["O", 0.3361, 0.3659, 0.8585], ["O", 0.3053, 0.1986, 0.6521], ["O", 0.6195, 0.8052, 0.3206], ["Hf", 0.9559, 0.0074, 0.7858], ["O", 0.5288, 0.9635, 0.5306], ["Ga", 0.8201, 0.7959, 0.6737], ["O", 0.6453, 0.7339, 0.5942], ["Ga", 0.6631, 0.9472, 0.2196], ["Hf", 0.8014, 0.1926, 0.2835], ["O", 0.1655, 0.4413, 0.9879], ["O", 0.0447, 0.8276, 0.4488], ["O", 0.0626, 0.7157, 0.0854], ["O", 0.1166, 0.0471, 0.1083], ["Hf", 0.326, 0.5308, 0.4413], ["Ga", 0.8241, 0.2042, 0.6287], ["O", 0.6198, 0.9352, 0.9249], ["O", 0.9423, 0.0853, 0.5995], ["O", 0.8064, 0.5991, 0.1013], ["O", 0.4074, 0.1292, 0.3979], ["Ga", 0.9406, 0.6646, 0.1747], ["O", 0.3217, 0.8753, 0.276], ["O", 0.9888, 0.5298, 0.4568], ["O", 0.8308, 0.1639, 0.7979], ["O", 0.4576, 0.052, 0.7626], ["O", 0.305, 0.917, 0.9978], ["O", 0.4545, 0.7478, 0.0454], ["O", 0.9369, 0.0655, 0.3276], ["O", 0.5015, 0.3123, 0.0677], ["O", 0.5148, 0.0073, 0.1577], ["Ga", 0.2007, 0.0442, 0.9701], ["O", 0.21, 0.6652, 0.9353], ["O", 0.0155, 0.5007, 0.1801], ["Ga", 0.3036, 0.9922, 0.3875], ["Ga", 0.7031, 0.6891, 0.2256], ["Ga", 0.2221, 0.3266, 0.609], ["O", 0.7314, 0.0966, 0.142], ["O", 0.5472, 0.3237, 0.4969], ["O", 0.5893, 0.5658, 0.2051], ["O", 0.6055, 0.5101, 0.6701], ["O", 0.7716, 0.936, 0.7499], ["O", 0.8775, 0.6487, 0.6134], ["Ga", 0.409, 0.9328, 0.6524], ["Hf", 0.5794, 0.6536, 0.7784], ["Ga", 0.6494, 0.8648, 0.474], ["Hf", 0.2427, 0.5127, 0.8187], ["O", 0.8161, 0.8591, 0.5045], ["O", 0.7709, 0.3491, 0.959], ["O", 0.9939, 0.8651, 0.6692], ["O", 0.9211, 0.2366, 0.119], ["O", 0.9564, 0.5472, 0.8773], ["O", 0.256, 0.8584, 0.7494], ["O", 0.741, 0.8272, 0.1271], ["O", 0.6963, 0.031, 0.3657], ["O", 0.5013, 0.564, 0.4333], ["Ga", 0.6384, 0.5866, 0.524], ["Ga", 0.6024, 0.3525, 0.9253], ["Ga", 0.3976, 0.889, 0.1354], ["Hf", 0.5815, 0.1416, 0.4628], ["O", 0.4856, 0.8105, 0.7547], ["O", 0.3481, 0.4505, 0.6185], ["O", 0.877, 0.3709, 0.6273], ["O", 0.6672, 0.1357, 0.6262], ["O", 0.1116, 0.0656, 0.8379], ["O", 0.8571, 0.6988, 0.3102], ["Ga", 0.0409, 0.6959, 0.8964], ["Ga", 0.571, 0.1611, 0.1151], ["O", 0.971, 0.3157, 0.3442], ["O", 0.7741, 0.2457, 0.4559], ["Ga", 0.9429, 0.9716, 0.4738], ["Hf", 0.3498, 0.7846, 0.88], ["Hf", 0.3153, 0.3326, 0.042], ["Hf", 0.9701, 0.5141, 0.7042], ["O", 0.2822, 0.9248, 0.5385], ["O", 0.3196, 0.165, 0.9605], ["O", 0.7295, 0.4979, 0.4219], ["O", 0.7396, 0.7167, 0.8262]]}, "structure_after_r2scan": {"lattice_angstrom": [[11.373, -0.03, -0.052], [-0.03, 10.944, 0.152], [-0.052, 0.152, 10.946]], "sites_fractional": [["Hf", 0.5805, 0.4106, 0.3214], ["Ga", 0.4977, 0.3777, 0.6426], ["Hf", 0.8599, 0.4225, 0.0909], ["O", 0.6321, 0.1673, 0.9538], ["Ga", 0.8576, 0.4062, 0.4566], ["O", 0.1095, 0.6515, 0.7224], ["Ga", 0.3755, 0.1946, 0.8056], ["Hf", 0.1782, 0.5746, 0.1063], ["O", 0.6012, 0.2264, 0.2832], ["O", 0.758, 0.3745, 0.2251], ["O", 0.3519, 0.5169, 0.0884], ["Hf", 0.7767, 0.8499, 0.9463], ["O", 0.5286, 0.2876, 0.7832], ["O", 0.3883, 0.6107, 0.8141], ["O", 0.2035, 0.5529, 0.2917], ["O", 0.8702, 0.0069, 0.9637], ["Hf", 0.6383, 0.0623, 0.8017], ["O", 0.5741, 0.5236, 0.9324], ["Ga", 0.8128, 0.1642, 0.9878], ["Hf", 0.1671, 0.7996, 0.5983], ["Ga", 0.0761, 0.4498, 0.3464], ["Ga", 0.9303, 0.7061, 0.4615], ["O", 0.1237, 0.4119, 0.7041], ["O", 0.204, 0.3633, 0.4432], ["Hf", 0.0716, 0.1513, 0.2317], ["O", 0.1913, 0.1108, 0.3645], ["O", 0.2133, 0.2781, 0.1898], ["Ga", 0.4969, 0.5858, 0.0675], ["Ga", 0.301, 0.2524, 0.3435], ["O", 0.9414, 0.8203, 0.8524], ["O", 0.2533, 0.6613, 0.5198], ["O", 0.4023, 0.3864, 0.31], ["O", 0.3311, 0.3646, 0.8587], ["O", 0.2994, 0.1919, 0.6585], ["O", 0.6298, 0.8005, 0.3238], ["Hf", 0.9541, 0.0128, 0.7815], ["O", 0.5372, 0.9637, 0.531], ["Ga", 0.7955, 0.7846, 0.6808], ["O", 0.647, 0.7368, 0.5933], ["Ga", 0.6696, 0.9449, 0.2182], ["Hf", 0.8088, 0.1922, 0.2902], ["O", 0.1674, 0.4393, 0.9885], ["O", 0.0501, 0.8188, 0.4445], ["O", 0.0555, 0.7163, 0.0733], ["O", 0.1168, 0.0389, 0.1171], ["Hf", 0.3266, 0.5311, 0.4362], ["Ga", 0.8133, 0.2133, 0.6334], ["O", 0.6262, 0.9268, 0.9255], ["O", 0.9308, 0.1036, 0.6047], ["O", 0.8087, 0.6014, 0.0978], ["O", 0.4099, 0.1303, 0.3944], ["Ga", 0.9415, 0.6644, 0.1729], ["O", 0.3295, 0.8736, 0.2728], ["O", 0.9862, 0.5316, 0.4636], ["O", 0.8231, 0.1647, 0.8056], ["O", 0.4603, 0.0506, 0.7653], ["O", 0.3049, 0.9151, 0.9991], ["O", 0.458, 0.7486, 0.0423], ["O", 0.9425, 0.0673, 0.3392], ["O", 0.4997, 0.3119, 0.0686], ["O", 0.5228, 0.0032, 0.1586], ["Ga", 0.1982, 0.0414, 0.9767], ["O", 0.2073, 0.6678, 0.932], ["O", 0.0149, 0.5012, 0.1793], ["Ga", 0.3104, 0.9914, 0.3812], ["Ga", 0.7091, 0.6845, 0.2267], ["Ga", 0.2225, 0.3238, 0.6101], ["O", 0.736, 0.0998, 0.1455], ["O", 0.5461, 0.3231, 0.496], ["O", 0.5925, 0.5652, 0.2018], ["O", 0.5962, 0.5116, 0.6665], ["O", 0.7717, 0.9362, 0.7465], ["O", 0.8803, 0.6549, 0.6213], ["Ga", 0.4166, 0.9338, 0.6501], ["Hf", 0.569, 0.6471, 0.7811], ["Ga", 0.662, 0.8737, 0.4716], ["Hf", 0.2382, 0.5129, 0.818], ["O", 0.825, 0.8594, 0.5102], ["O", 0.7645, 0.3491, 0.9615], ["O", 0.0291, 0.9096, 0.6465], ["O", 0.9245, 0.2355, 0.1211], ["O", 0.9615, 0.5425, 0.8762], ["O", 0.257, 0.862, 0.7483], ["O", 0.7449, 0.827, 0.1278], ["O", 0.6992, 0.0292, 0.3687], ["O", 0.4982, 0.5656, 0.4272], ["Ga", 0.6305, 0.5915, 0.5183], ["Ga", 0.6005, 0.3493, 0.9276], ["Ga", 0.406, 0.8869, 0.1322], ["Hf", 0.5812, 0.1413, 0.4611], ["O", 0.4846, 0.8088, 0.7541], ["O", 0.3489, 0.4442, 0.6125], ["O", 0.8683, 0.3785, 0.63], ["O", 0.6624, 0.1419, 0.6291], ["O", 0.1006, 0.0693, 0.8511], ["O", 0.8606, 0.6956, 0.3091], ["Ga", 0.0403, 0.6971, 0.8885], ["Ga", 0.574, 0.1616, 0.1197], ["O", 0.9666, 0.3196, 0.3503], ["O", 0.768, 0.2526, 0.456], ["Ga", 0.9562, 0.9731, 0.4949], ["Hf", 0.3468, 0.7852, 0.8783], ["Hf", 0.3164, 0.3319, 0.0444], ["Hf", 0.9722, 0.5132, 0.7005], ["O", 0.2971, 0.9204, 0.5339], ["O", 0.3182, 0.1611, 0.9666], ["O", 0.7242, 0.5045, 0.42], ["O", 0.7274, 0.7081, 0.829]]}, "run_times": ["r²SCAN and HSE06 on the channel's crystal in our DFT code (8 atoms): 8 s on 16 vCPUs (Intel Xeon).", "melt, quench and vibrations of the glass with PET-MAD, 6 runs (108 atoms): 5,828 to 6,264 s each on 4 vCPUs (AMD EPYC).", "r²SCAN relaxation of the glass in our DFT code, 6 runs (108 atoms): 236 to 1,474 s each on 16 vCPUs (AMD EPYC, Intel Xeon).", "levels of the glass in our DFT code, once with HSE06 and twice with dielectric-dependent PBE0, 6 runs (108 atoms): 441 to 980 s each on 16 vCPUs (AMD EPYC, Intel Xeon).", "melt and quench of the insulator on the channel with PET-MAD, 10 runs (288 atoms): 578 to 1,824 s each on 16 vCPUs (AMD EPYC, Intel Xeon).", "r²SCAN relaxation of the stack in our DFT code, 10 runs (384 atoms): 225 to 684 s each on 16 vCPUs (Intel Xeon)."]}